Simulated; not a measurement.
{"formula": "CdZn(SCN)4", "space_group": "I-4", "property": "surface energy and band edges", "of": {"face": "(3 0 1)", "terminations": ["S, with C at 1.55 Å, half a plane of N at 2.66 Å, S at 2.87 Å and C at 4.42 Å beneath it as cut", "S, with C at 0.92 Å, S at 1.22 Å, half a plane of N at 1.54 Å, C at 1.71 Å, Cd at 1.88 Å, SN at 2.06 Å, C at 2.18 Å, N at 2.30 Å, Zn at 2.60 Å, S at 2.87 Å, C at 3.79 Å, S at 4.10 Å and 2 N at 4.44 Å beneath it as cut"]}, "method": {"name": "r²SCAN on a slab", "program": "dft"}, "notes": ["The cut isn't flat, but goes round some atoms.", "The cut breaks 3.1 Cd–S (2.58 Å) bonds per nm², for the two new faces together.", "The slab's two sides differ, so its energy and stress are their means, and any pair of numbers is in the order of the terminations.", "The slab is bare and stoichiometric. A learned potential (PET-OMat) chose its cut.", "The remaining notes are on the crystal's structure and ground state.", "The gap in r²SCAN is typically 20 to 30% too narrow, by our tests."], "caution": "Some of these results are doubtful; see the notes after them.", "values": {"mean_surface_energy_J_per_m2": null, "ionisation_energy_eV": null, "electron_affinity_eV": null}, "structure": {"cell": {"a": 11.116, "c": 4.548}, "sites": [["Cd", "2a", 0, 0, 0], ["Zn", "2c", 0, 0.5, 0.25], ["C", "8g", 0.0734, 0.2753, 0.8849], ["N", "8g", 0.0441, 0.3611, 0.0131], ["S", "8g", 0.1179, 0.1571, 0.6993]], "relaxed_in": "r²SCAN", "starting_structure": "a measured one from the Crystallography Open Database", "slab": {"atoms": 84, "thickness_A": 17.2, "surface_cell": {"a": 11.12, "b": 10.41, "gamma": 57.7}}}, "ground_state": {"method": "r²SCAN", "program": "dft", "energy_above_hull_meV_per_atom": 271, "magnetic_order": "none"}, "notes_on_the_results": {"notes": ["As cut, the slab has an electric field inside, from a polar cut or from charge that passes between its sides, and it wasn't relaxed. Another termination of this face needn't have one. Such a field tilts a slab's levels, and makes its energy depend on its thickness. So its figures are unreliable, and none is given as a value."], "on_the_method": {"known_error": "None applies, since it gives no value."}}, "run_times": {"this_property": ["The learned potential PET-OMat, first guess at the structure, which DFT may not use (14 atoms): 10 s on 4 vCPUs (AMD EPYC).", "The learned potential PET-OMat, screening and relaxations of candidate slabs, 5 runs (at most 128 atoms): from 2.9 min (1 face) to 9.4 min (12 faces) on 16 vCPUs, summing to 25 min.", "r²SCAN single point, 19 runs: from 26 s (42 atoms, 10 k-points, cell with vacuum) to 9.2 min (84 atoms, 42 k-points, cell with vacuum) on 16 vCPUs, summing to 58 min.", "r²SCAN single point, 5 runs (14 atoms): from 18 s (50 k-points) to 33 s (54 k-points) on 4 vCPUs (Intel Xeon), summing to 2.0 min.", "r²SCAN relaxation in a fixed cell (42 atoms, 8 k-points, cell with vacuum, 20 steps): 1.8 min on 16 vCPUs (Intel Xeon).", "r²SCAN single point with band energies (14 atoms, 24 k-points, bands at 1 k-point): 14 s on 4 vCPUs (Intel Xeon).", "HSE06 single point (14 atoms, 24 k-points): 16 s on 16 vCPUs (Intel Xeon).", "Together these used 23 vCPU-hours.", "These runs were for 8 cuts of its faces together."]}}